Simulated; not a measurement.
{"formula": "Sr8CuW3O18", "space_group": "P-1", "property": "relaxed structure and formation energy", "method": {"name": "r²SCAN+U (U = 3 eV on Cu and 3 eV on W)", "program": "dft", "known_error": "On oxides, oxysalts and halides of mono- and divalent Cu in our tests, each left out of the fit of its elements' energies, it missed measured formation enthalpies by 0.02 eV per atom on average. Its competing phases and elements may have used any of our builds. Put on one zero, their energies agreed within 0.13 meV per atom in nine of ten, but about one magnetic run in fifty ended in another state."}, "notes": ["DFT took every step of the relaxation. No distortion of lower symmetry was looked for, except any that an order of spins or orbitals brings, so the crystal may be unstable against one.", "The values with spin–orbit coupling rest on a further run, with no atom moved and the spins started along c. All the others leave it out.", "The hull is built from a list of measured and predicted phases of these elements, in the same method. Most of those were relaxed by a learned potential and then loosely by DFT, which in a few left the potential's cell as it was.", "The energies of the metals with a U, and of O₂, F₂ and Cl₂, each have a shift that is fitted to measured formation enthalpies.", "A label such as Sr1 counts that element's sites, in the structure's order.", "The formation energy is relative to fcc Sr (ferromagnetic in r²SCAN, unlike the real metal; the moments lower that metal by about 8 meV per Sr atom), Cu's fitted energy, W's fitted energy and O₂'s fitted energy.", "The formation energy isn't corrected for spin–orbit coupling.", "In our tests on ten oxides and oxychlorides of divalent Cu, the gap in r²SCAN with a U missed measured ones by 0.4 eV on average, and was from 1.0 too narrow to 0.4 too wide.", "r²SCAN+U can choose the wrong magnetic order, or give one to a crystal that really has none."], "caution": "Some of these results are doubtful; see the notes after them.", "values": {"formation_energy_eV_per_atom": -2.798, "energy_above_hull_meV_per_atom": 31, "band_gap_eV": 2.19, "gap_is_direct": false, "least_direct_gap_eV": 2.2, "density_g_per_cm3": 6.23, "volume_Å3_per_atom": 14.24, "magnetic_order": "ferromagnetic", "kind_of_order_is_decided_in_this_method": false, "net_moment_μB_per_formula_unit": 1.0, "band_gap_with_spin_orbit_eV": 2.18, "dimensions_of_bonding": 3, "is_polar": false, "nearest_neighbours_Å": {"W–O": 1.86, "Cu–O": 1.96, "Sr–O": 2.39}, "neighbours": {"Sr1 and Sr2": "6 O at 2.42 to 2.47 Å [SrO₆ octahedron, angles 80 to 100°]", "Sr3": "7 O at 2.51 to 2.91 Å [2 more O at 3.32 to 3.42 Å]", "Sr4 and Sr9": "8 O at 2.43 to 2.96 Å [more O from 3.31 Å]", "Sr5": "6 O at 2.39 to 2.46 Å [SrO₆ octahedron, angles 77 to 101°]", "Sr6": "10 O at 2.55 to 3.02 Å [2 more O at 3.27 to 3.29 Å]", "Sr7": "6 O at 2.41 to 2.65 Å [1 more O at 3.21 Å]", "Sr8": "11 O at 2.46 to 3.43 Å [1 more O at 3.54 Å]", "Cu": "6 O (4 at 1.96 to 2.07 and 2 at 2.53 to 2.54 Å) [CuO₆ octahedron, uneven bonds, angles 79 to 99°]", "W1, W2 and W3": "6 O at 1.86 to 2.08 Å [WO₆ octahedron, uneven bonds, angles 83 to 95°]", "O1": "1 W at 1.94 Å, 1 Cu at 2.53 Å and 4 Sr (1 at 2.56, 2 at 2.65 and 1 at 2.96 Å)", "O2, O5, O6, O8 and O18": "1 W at 1.88 to 1.96 Å and 3 Sr at 2.42 to 2.73 Å", "O3": "1 W at 1.92 Å and 5 Sr (3 at 2.46 to 2.71 and 2 at 3.21 to 3.26 Å)", "O4 and O16": "1 W at 1.86 to 1.89 Å and 3 Sr (2 at 2.39 to 2.47 and 1 at 2.76 to 3.01 Å)", "O7": "1 W at 1.99 Å, 1 Cu at 2.07 Å (W–O–Cu 159°) and 3 Sr (1 at 2.49, 1 at 2.66 and 1 at 3.02 Å)", "O9": "1 W at 1.88 Å, 3 Sr (1 at 2.43, 1 at 2.56 and 1 at 2.96 Å) and 1 Cu at 2.54 Å", "O10, O11 and O12": "1 W at 1.91 to 1.93 Å and 4 Sr at 2.42 to 2.99 Å", "O13 and O15": "1 Cu at 2.02 to 2.07 Å, 1 W at 2.03 to 2.08 Å (Cu–O–W 155 to 164°) and 3 Sr at 2.52 to 2.80 Å", "O14": "1 W at 1.94 Å, 1 Cu at 1.96 Å (W–O–Cu 161°) and 3 Sr (1 at 2.55, 1 at 2.96 and 1 at 3.06 Å)", "O17": "1 W at 1.90 Å and 4 Sr (2 at 2.39 to 2.41, 1 at 2.79 and 1 at 3.26 Å)"}, "shortest_distances_of_other_pairs_Å": {"Sr–Cu": 3.12, "Sr–W": 3.38, "Sr–Sr": 3.41, "Cu–W": 3.85}, "lowest_mixture_of_other_formulas": [{"formula": "Sr3WO6", "space_group": "Cc", "share_of_atoms": 0.733, "formation_energy_eV_per_atom": -2.989, "structure_is_from": "the Materials Project"}, {"formula": "Sr7W4O19", "space_group": "C2/m", "share_of_atoms": 0.2, "formation_energy_eV_per_atom": -2.918, "structure_is_from": "the Materials Project"}, {"formula": "CuO", "space_group": "C2/c", "share_of_atoms": 0.067, "formation_energy_eV_per_atom": -0.813, "structure_is_from": "the Materials Project"}], "energy_above_that_mixture_meV_per_atom": 31}, "structure": {"cell": {"a": 5.837, "b": 10.235, "c": 15.214, "alpha": 72.52, "beta": 80.49, "gamma": 89.22}, "sites": [["Sr", "1a", 0, 0, 0], ["Sr", "1e", 0.5, 0.5, 0], ["Sr", "2i", 0.0151, 0.3497, 0.9238], ["Sr", "2i", 0.1308, 0.1435, 0.729], ["Sr", "2i", 0.1617, 0.5037, 0.6611], ["Sr", "2i", 0.1984, 0.8878, 0.5883], ["Sr", "2i", 0.2779, 0.6905, 0.4092], ["Sr", "2i", 0.3904, 0.3694, 0.2455], ["Sr", "2i", 0.4731, 0.0953, 0.1096], ["Cu", "2i", 0.3512, 0.0082, 0.3305], ["W", "2i", 0.0573, 0.7543, 0.8329], ["W", "2i", 0.2718, 0.2356, 0.493], ["W", "2i", 0.4295, 0.7493, 0.1732], ["O", "2i", 0.0018, 0.8825, 0.4446], ["O", "2i", 0.0946, 0.1733, 0.0698], ["O", "2i", 0.1286, 0.6587, 0.2229], ["O", "2i", 0.1318, 0.3446, 0.3963], ["O", "2i", 0.145, 0.4115, 0.1125], ["O", "2i", 0.1568, 0.3474, 0.5697], ["O", "2i", 0.1822, 0.1592, 0.2436], ["O", "2i", 0.1982, 0.6724, 0.7416], ["O", "2i", 0.2579, 0.9087, 0.773], ["O", "2i", 0.2802, 0.6812, 0.913], ["O", "2i", 0.2925, 0.1371, 0.8721], ["O", "2i", 0.3032, 0.8563, 0.0658], ["O", "2i", 0.314, 0.8841, 0.2486], ["O", "2i", 0.3626, 0.1159, 0.4171], ["O", "2i", 0.4326, 0.1201, 0.5966], ["O", "2i", 0.4352, 0.6699, 0.5505], ["O", "2i", 0.4526, 0.3495, 0.7178], ["O", "2i", 0.4563, 0.3844, 0.8824]], "relaxed_in": "r²SCAN+U (U = 3 eV on Cu and 3 eV on W)", "before_relaxation": {"source": "a calculated one from the Materials Project", "space_group": "P1", "cell": {"a": 5.96, "b": 10.417, "c": 15.814, "alpha": 109.17, "beta": 100.79, "gamma": 90.02}, "sites": [["Sr", "1a", 0, 0, 0], ["Sr", "1a", 0.0353, 0.3969, 0.0884], ["Sr", "1a", 0.0713, 0.7482, 0.1671], ["Sr", "1a", 0.1597, 0.5103, 0.3467], ["Sr", "1a", 0.2087, 0.9091, 0.4277], ["Sr", "1a", 0.2504, 0.3124, 0.5205], ["Sr", "1a", 0.3179, 0.9991, 0.6672], ["Sr", "1a", 0.4093, 0.7173, 0.8269], ["Sr", "1a", 0.4918, 0.5065, 0.9932], ["Sr", "1a", 0.5395, 0.9137, 0.0923], ["Sr", "1a", 0.5805, 0.3135, 0.1931], ["Sr", "1a", 0.6667, 0.006, 0.3395], ["Sr", "1a", 0.7404, 0.7044, 0.4924], ["Sr", "1a", 0.8307, 0.5175, 0.6728], ["Sr", "1a", 0.8704, 0.9138, 0.7608], ["Sr", "1a", 0.9172, 0.3034, 0.8342], ["Cu", "1a", 0.3617, 0.3361, 0.7423], ["Cu", "1a", 0.6916, 0.3356, 0.4148], ["W", "1a", 0.1208, 0.1644, 0.2648], ["W", "1a", 0.2916, 0.6569, 0.5933], ["W", "1a", 0.4636, 0.1636, 0.9251], ["W", "1a", 0.6195, 0.6645, 0.2596], ["W", "1a", 0.7858, 0.168, 0.5951], ["W", "1a", 0.9589, 0.6607, 0.9256], ["O", "1a", 0.004, 0.298, 0.2064], ["O", "1a", 0.0081, 0.5423, 0.5446], ["O", "1a", 0.0706, 0.3034, 0.6545], ["O", "1a", 0.0817, 0.5562, 0.0047], ["O", "1a", 0.0938, 0.5492, 0.827], ["O", "1a", 0.1584, 0.7747, 0.5221], ["O", "1a", 0.1593, 0.0755, 0.8876], ["O", "1a", 0.1713, 0.7792, 0.6973], ["O", "1a", 0.2404, 0.7856, 0.9683], ["O", "1a", 0.257, 0.0756, 0.162], ["O", "1a", 0.2575, 0.0618, 0.3393], ["O", "1a", 0.3278, 0.5547, 0.2168], ["O", "1a", 0.3358, 0.2937, 0.8491], ["O", "1a", 0.367, 0.298, 0.0314], ["O", "1a", 0.4077, 0.2982, 0.323], ["O", "1a", 0.4086, 0.5489, 0.668], ["O", "1a", 0.4255, 0.5422, 0.4935], ["O", "1a", 0.4897, 0.7907, 0.1963], ["O", "1a", 0.4975, 0.07, 0.5523], ["O", "1a", 0.5189, 0.7833, 0.3694], ["O", "1a", 0.5628, 0.0528, 0.8175], ["O", "1a", 0.5721, 0.7801, 0.6339], ["O", "1a", 0.5935, 0.0603, 0.9987], ["O", "1a", 0.6386, 0.3035, 0.6937], ["O", "1a", 0.6769, 0.5492, 0.878], ["O", "1a", 0.6892, 0.3003, 0.5282], ["O", "1a", 0.739, 0.2868, 0.9585], ["O", "1a", 0.7403, 0.546, 0.3274], ["O", "1a", 0.7439, 0.5569, 0.154], ["O", "1a", 0.8305, 0.7807, 0.857], ["O", "1a", 0.8438, 0.0531, 0.2192], ["O", "1a", 0.8437, 0.7857, 0.0315], ["O", "1a", 0.9034, 0.7851, 0.3031], ["O", "1a", 0.9102, 0.0769, 0.6776], ["O", "1a", 0.9264, 0.0698, 0.498], ["O", "1a", 0.978, 0.2829, 0.3715]]}}, "notes_on_the_results": {"notes": ["Another state ties with parallel spins, which are shown by convention.", "The lowest orders that were compared lie within 1 meV per magnetic atom of each other, so in this method the crystal would order only below about 10 K, if at all, unless other pairs of spins couple more strongly.", "The crystal's relaxation began in space group P1 with 60 atoms in the primitive cell, and ended within 0.03 Å of the higher symmetry of space group P-1.", "Through its 6 to 11 O, each Sr shares faces with 0 to 5 Sr, 0 to 1 Cu and 0 to 3 W, edges with 0 to 6 Sr, 0 to 2 Cu and 0 to 3 W, and corners with 2 to 9 Sr and 0 to 6 W. Through its 6 O, Cu shares faces with 3 Sr, edges with 5 Sr, and corners with 6 W. Through its 6 O, W1 shares faces with 2 Sr, edges with 4 Sr, and corners with 6 Sr and 2 Cu. Through its 6 O, W2 shares faces with 3 Sr, edges with 4 Sr, and corners with 3 Sr and 3 Cu. Through its 6 O, W3 shares faces with 2 Sr, edges with 5 Sr, and corners with 6 Sr and 1 Cu.", "Started from a learned potential's guess instead, DFT ends with 48 of the 60 atoms over 0.15 Å from the places that are given, by up to 0.67 Å for O, in a cell that is strained by up to 4%, and with other spins. That is 22 meV lower for all 60 atoms together, though on another k-mesh.", "No other structure of this formula was found to lie lower.", "The magnetic order is undecided, since the lowest states are too close to rank with confidence.", "The gap depends on the order: in r²SCAN+U and on the same k-points, another state, with opposed spins and no net moment, has a gap that is 0.07 eV wider.", "Occupations of the d shells' natural orbitals, out of 1 for each spin, with U = 3 eV on Cu and 3 eV on W: Cu, majority 1.00 × 3, 0.99 × 2 and minority 1.00 × 3, 0.99, 0.33; W1, 0.40, 0.39, 0.34 × 2, 0.33 in both spins; W2, 0.40 × 2, 0.35, 0.34 × 2 in both spins; W3, 0.40 × 2, 0.34 × 3 in both spins.", "The electrons with a U may settle in several states, and this is the lowest that a search found in this cell.", "The band gap is indirect, from the zone-boundary point k = (0.5, 0, 0) to the zone-boundary point k = (0, 0.5, 0.5). Both edges of the gap belong to the minority spin. The least direct gap within one spin lies at the zone-boundary point k = (0.5, 0, 0). Here k is in the reciprocal axes of the conventional cell."]}, "run_times": {"relaxation_and_ground_state": ["The learned potential PET-MAD, first guess at the structure, which DFT may not use (60 atoms): 27 s on 4 vCPUs (Intel Xeon).", "r²SCAN+U single point, 29 runs: from 14 s (60 atoms, 16 k-points, light settings) to 4.5 min (120 atoms, 8 k-points, spin-polarised, light settings) on 16 vCPUs, summing to 52 min.", "r²SCAN+U search for the lowest filling of the orbitals, 4 runs (60 atoms, 4 k-points, spin-polarised, light settings): 24 s to 14 min each on 16 vCPUs, summing to 21 min.", "r²SCAN+U relaxation, 11 runs (spin-polarised): from 82 s (60 atoms, 16 k-points, 8 steps) to 27 min (60 atoms, 60 k-points, 9 steps) on 16 vCPUs, summing to 1.9 h.", "r²SCAN+U single point, 21 runs (spin-polarised): from 69 s (60 atoms, 16 k-points, light settings) to 15 min (120 atoms, 8 k-points, light settings) on 16 vCPUs, summing to 2.9 h.", "r²SCAN+U single point with band energies, 3 runs (60 atoms, spin-polarised): from 77 s (12 k-points, bands at 16 k-points) to 8.8 min (60 k-points, bands at 51 k-points) on 16 vCPUs (Intel Xeon), summing to 16 min.", "r²SCAN+U+SOC single point with band energies (60 atoms, 12 k-points, bands at 16 k-points): 5.0 min on 16 vCPUs (Intel Xeon).", "Together these used 103 vCPU-hours."]}}